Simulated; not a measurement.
{"formula": "C13H11N7O3", "space_group": "P2/c", "property": "Bader charges", "method": {"name": "r²SCAN+rVV10, with Bader's analysis of the density", "program": "our DFT code", "known_error": "In our tests on over 100 crystals, our DFT code's and VASP's mean charges of an element differed by 0.01 e in the median, and by about 0.3 e at most, in perchlorates, where our DFT code's match a calculation with all the electrons."}, "notes": ["Sites are numbered by element in the order of the structure's list, and are given only where an element's atoms differ by 0.05 e or more.", "A Bader charge is not an oxidation state: in a salt it's usually smaller, and in an alloy it also counts how the atoms share the space.", "Our own script averages the atoms' charges, and gives any maximum of the density on a bond between two like atoms of a non-metal or metalloid to those atoms."], "caution": "The crystal's structure or ground state is in some doubt; see the notes after the results.", "structure": {"cell": {"a": 4.511, "b": 6.756, "c": 22.581, "beta": 104.15}, "sites": [["C", "2e", 0, 0.2607, 0.25], ["C", "4g", 0.1426, 0.4276, 0.7108], ["C", "4g", 0.2004, 0.123, 0.4528], ["C", "4g", 0.2668, 0.0199, 0.9134], ["C", "4g", 0.2999, 0.3167, 0.449], ["C", "4g", 0.4349, 0.0374, 0.3725], ["C", "4g", 0.4662, 0.3599, 0.4065], ["H", "2e", 0, 0.8182, 0.25], ["H", "4g", 0.1857, 0.1703, 0.9143], ["H", "4g", 0.2442, 0.4299, 0.4785], ["H", "4g", 0.2522, 0.2966, 0.1839], ["H", "4g", 0.4515, 0.5084, 0.0988], ["H", "4g", 0.4965, 0.0687, 0.8416], ["O", "2e", 0, 0.08, 0.25], ["O", "4g", 0.2644, 0.3384, 0.6761], ["N", "2e", 0, 0.6667, 0.25], ["N", "4g", 0.0354, 0.0888, 0.4976], ["N", "4g", 0.1394, 0.3692, 0.2132], ["N", "4g", 0.4667, 0.2232, 0.131]], "relaxed_in": "r²SCAN+rVV10", "starting_structure": "a measured one from the Crystallography Open Database"}, "values": {"mean_charges_e": {"C": 0.68, "H": 0.23, "O": -1.25, "N": -1.09}, "charges_of_unlike_sites_e": {"C1": 2.03, "C2": 2.01, "C3": 0.36, "C4": -0.01, "C5": -0.03, "C6": 0.55, "C7": 0.54, "H1": 0.55, "H2": 0.11, "H3": 0.08, "H4": 0.54, "H5": 0.1, "H6": 0.14, "N1": -1.34, "N2": -0.48, "N3": -1.35, "N4": -1.31}, "mean_basin_volumes_Å3": {"C": 8.7, "H": 5.5, "O": 19.0, "N": 14.0}}, "ground_state": {"method": "r²SCAN+rVV10", "program": "our DFT code", "energy_above_hull_meV_per_atom": 212, "magnetic_order": "none"}, "notes_on_the_results": {"notes": ["The remaining notes are on the crystal's structure and ground state.", "Its volume ends 8% smaller than in the measured structure from which it began. The calculation leaves out thermal and zero-point expansion.", "In our tests on crystals of molecules, so narrow a gap in r²SCAN+rVV10 was typically 25 to 40% narrower than HSE06's, which may itself be too narrow."]}, "run_times": {"this_property": ["Our DFT code, r²SCAN+rVV10 single point with Bader charges (68 atoms, 60 k-points): 68 s on 16 vCPUs (Intel Xeon)."]}}